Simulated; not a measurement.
{"material": "amorphous SiO₂/largely crystalline HfO₂ with an oxide layer of 50% B and 50% Sc, at 10.9×10¹⁴ cations/cm²", "family": "thinner and thicker dipole layers between amorphous silica and largely crystalline hafnia", "design": {"dopant": "Sc", "codopant": "B", "share": 50, "cations": 12}, "added_cations_1e14_per_cm2": {"B": 5.44, "Sc": 5.44}, "method": "Learned potentials made this structure. NEP89 quenched the two films, and PET-MAD relaxed them, and then, with every mass set to 25 u, melted the middle of the stack at 5000 K, held it at 3200 K for 4.5 ps, cooled it to 1400 K in 9 ps and then to 100 K, and relaxed it. r²SCAN at 500 eV (PAW, Γ point, dipole correction) then relaxed it for up to 12 steps, towards 0.12 eV/Å. Atoms tagged 0 stayed where the potentials put them, and those tagged 2 moved as one body. The undoped stacks' and crystalline oxides' values were calculated beforehand in the DFT code, with the same PAW files. A threshold shift is the vacuum step of a blank, which is the same stack with a layer of HfO₂, less this stack's. The blank's layer has as many cations as this one. What HSE06 adds to the blank is taken from a blank with eight. No cell was tested for whether bonds still join the silica to the hafnia.", "check_against_measurements": "At this dose the method failed its check. With La, Al and Y, mean shifts from the blank were 0.37 V off, where predicting no shift gives 0.29, though the three came out in the measured order. From the stack with no layer, which wasn't the check's zero, they were 0.20 V off. The measured values were interpolated or scaled from other doses, and the other elements and quantities are unchecked at this one. No measured shift was compared for B. Measured with Sc alone, in other stacks: −0.05 V for a whole film of its oxide, with fixed charge taken out (Adachi et al., ECS Transactions 11(4), 157, 2007).", "limits": "There is no silicon channel, gate metal or fixed charge, and the layer was put at the interface by hand. The potentials have no explicit long-range electrostatics. PET-MAD's energies favour large dipoles more than r²SCAN's do, so it probably exaggerates differences between layers. The slab's free faces can set its gap. The melt's height is fixed by an assumed volume for each oxide, which the added thickness mostly repeats.", "note": "This is one small glass. Its step scatters from glass to glass by 0.6 to 1.2 V, depending on the layer, so only the mean of many is a prediction. A state's shares are as the DFT code divides it among the atoms, and another division would give other shares.", "zero_of_the_shifts": "The blank only adds HfO₂ to HfO₂, which should shift nothing, yet its vacuum step lies 0.41 ± 0.05 V from that of the stack with no layer, for an unknown cause. So the zero of these shifts is unsure by about that much, and those from the blank were mostly more negative than the measured ones. This layer's mean shift is negative from the blank and positive from the stack with no layer, so the calculation doesn't show which way it moves a threshold.", "threshold_shift_of_all_cells_V": {"mean": -0.246, "standard_error": 0.081, "cells": 127, "mean_from_the_stack_with_no_layer": 0.161}, "r2SCAN": {"vacuum_step_hafnia_less_silica_eV": -2.034, "slab_gap_eV": 3.897, "highest_filled_state_shares": {"O": 0.93, "Si": 0.01, "Hf": 0.01, "B": 0.03, "Sc": 0.03}, "lowest_empty_state_shares": {"O": 0.39, "Si": 0.0, "Hf": 0.54, "B": 0.0, "Sc": 0.07}, "threshold_shift_V": 0.426, "largest_force_left_eV_per_angstrom": 0.048, "dopants": {"B": {"effective_coordination_number": 2.91, "oxygen_bond_angstrom": 1.37, "share_of_its_oxygens_on_Si": 0.29, "share_of_its_oxygens_on_Hf": 0.53}, "Sc": {"effective_coordination_number": 4.62, "oxygen_bond_angstrom": 2.06, "share_of_its_oxygens_on_Si": 0.25, "share_of_its_oxygens_on_Hf": 0.79}}, "Si_O_Si_bridges": 41, "oxygens_on_one_Si": 14, "O_O_bonds": 0}, "structure_from_the_learned_potentials": {"cell_angstrom": [10.5, 10.5, 30.0], "elements": "O Si O O O O Si O O O Si O O O Si O O Si O Si O Si O O O Si O Si Si O Si Si O O O O Si O O O O O Si O O O O O Si Si Si Si O O O O O O O O Si O O Si Si Si O O Si O Si O Hf O O O Hf Hf Hf O O O Hf Hf O O O Hf Hf O O Hf O O O O Hf O O Hf Hf Hf O O O O O O Hf O Hf O O O O O Hf O Hf Hf O Hf O Hf O O O O O O Hf O Hf O O O O O Hf Hf O O O O B O O Sc B O O B O O O Sc O O O O O O Sc O B B O O O B Sc Sc Sc O", "tags": "101011110110010110111010100010111101110000100001001010100100000101101100222222211122122112121111122112221122211121212121212121212211221212111211111111111111111111111111111111", "positions_angstrom": [[8.497, 2.701, 13.479], [9.276, 6.598, 8.92], [1.447, 10.093, 10.408], [2.996, 5.014, 5.203], [8.118, 1.663, 11.247], [8.438, 8.134, 12.601], [9.786, 3.03, 14.494], [9.712, 10.121, 11.487], [1.563, 6.036, 6.934], [8.954, 6.432, 10.49], [0.624, 0.391, 11.554], [9.256, 2.443, 7.487], [2.486, 1.594, 8.927], [7.91, 10.269, 13.575], [8.118, 1.306, 7.376], [7.194, 9.898, 10.9], [2.87, 4.398, 13.558], [5.619, 5.34, 8.474], [3.474, 0.668, 11.383], [2.801, 0.328, 9.945], [9.425, 3.794, 10.924], [3.418, 9.474, 7.457], [1.15, 0.312, 13.057], [8.483, 7.932, 8.401], [5.428, 1.361, 13.27], [4.455, 5.193, 5.906], [5.246, 6.572, 5.543], [1.819, 4.564, 6.27], [4.665, 1.642, 11.896], [4.248, 5.209, 7.563], [2.435, 4.2, 17.734], [0.449, 3.433, 10.447], [0.474, 3.385, 13.447], [0.939, 5.993, 13.739], [0.328, 7.123, 8.866], [6.714, 6.565, 11.755], [8.306, 9.735, 12.096], [1.362, 4.504, 11.321], [0.644, 3.569, 8.774], [4.739, 2.2, 7.62], [10.146, 8.079, 6.492], [4.772, 8.794, 6.881], [8.309, 6.638, 11.939], [6.522, 4.073, 7.955], [7.016, 1.912, 6.342], [3.622, 9.763, 9.059], [6.17, 6.789, 8.001], [5.606, 1.568, 10.577], [5.922, 2.996, 6.864], [5.887, 7.631, 6.628], [7.035, 0.929, 10.318], [8.675, 8.676, 6.976], [8.672, 9.038, 16.26], [8.685, 10.321, 7.025], [0.64, 1.921, 10.973], [0.257, 4.085, 6.167], [2.465, 3.141, 6.791], [8.828, 5.504, 12.989], [2.119, 8.528, 7.31], [7.323, 1.287, 8.791], [10.026, 3.853, 7.62], [3.101, 0.407, 6.724], [5.366, 3.873, 5.604], [5.941, 5.184, 11.517], [0.922, 7.451, 7.373], [8.309, 3.118, 11.887], [6.932, 3.934, 11.683], [9.201, 5.213, 8.021], [1.357, 4.626, 12.972], [5.304, 5.235, 10.037], [3.167, 1.871, 7.472], [7.318, 8.254, 6.138], [9.63, 2.51, 23.268], [8.275, 9.514, 24.728], [3.025, 6.01, 24.738], [8.275, 6.009, 24.73], [9.643, 6.008, 23.261], [6.974, 4.257, 24.367], [9.643, 9.511, 23.259], [1.37, 5.921, 21.054], [0.282, 9.683, 17.209], [2.465, 5.296, 16.566], [1.728, 7.759, 24.368], [6.98, 7.76, 24.359], [7.07, 9.865, 20.042], [8.217, 0.774, 22.778], [5.825, 2.512, 24.796], [7.506, 8.475, 14.752], [5.044, 6.096, 19.229], [2.967, 4.252, 22.787], [2.882, 10.489, 15.649], [1.72, 0.762, 24.375], [5.318, 4.046, 15.634], [4.525, 9.589, 17.555], [4.058, 2.63, 21.179], [8.872, 5.976, 20.951], [5.21, 9.317, 19.424], [0.573, 2.51, 24.797], [5.496, 4.257, 22.983], [1.288, 6.781, 15.529], [8.264, 0.794, 20.689], [4.391, 6.01, 23.265], [0.247, 4.257, 22.985], [5.835, 6.015, 24.788], [1.154, 7.714, 19.058], [6.284, 4.702, 20.056], [2.979, 7.762, 22.784], [5.495, 0.764, 22.983], [4.378, 2.511, 23.274], [6.94, 2.284, 20.622], [2.878, 0.833, 20.664], [0.079, 6.686, 17.178], [5.836, 9.508, 24.789], [6.264, 3.31, 17.766], [5.506, 7.761, 22.971], [9.471, 2.619, 21.057], [6.974, 0.763, 24.367], [1.571, 2.457, 20.761], [4.39, 9.512, 23.267], [2.414, 7.581, 20.762], [3.016, 2.513, 24.756], [0.349, 9.702, 19.24], [8.218, 4.251, 22.779], [2.464, 4.328, 20.759], [0.584, 6.013, 24.792], [9.447, 9.478, 21.108], [3.024, 9.513, 24.739], [1.2, 4.202, 18.815], [0.247, 0.764, 22.984], [2.966, 0.774, 22.789], [3.483, 0.931, 17.284], [5.099, 1.789, 16.365], [1.722, 4.257, 24.374], [8.267, 2.512, 24.747], [3.094, 7.487, 15.348], [0.257, 7.76, 22.975], [10.343, 1.787, 15.334], [8.23, 7.762, 22.774], [8.216, 7.854, 20.55], [8.108, 4.12, 20.539], [5.724, 7.52, 14.887], [0.583, 9.507, 24.791], [9.567, 0.774, 19.177], [3.836, 7.761, 19.367], [5.538, 3.09, 16.519], [6.399, 7.523, 19.773], [2.599, 2.713, 17.175], [1.002, 0.193, 14.942], [3.919, 4.182, 12.736], [9.361, 4.492, 15.132], [3.954, 5.92, 21.121], [0.033, 7.289, 18.354], [6.197, 9.961, 15.392], [4.022, 3.135, 11.9], [1.788, 0.7, 18.828], [5.342, 2.856, 19.663], [8.39, 6.654, 15.0], [7.835, 2.346, 16.352], [4.434, 0.987, 19.223], [0.297, 8.627, 15.165], [4.849, 5.186, 12.716], [4.258, 9.695, 21.143], [4.446, 8.999, 15.641], [9.386, 7.909, 18.916], [7.677, 2.992, 17.509], [10.011, 9.039, 16.276], [8.556, 3.391, 18.553], [1.692, 9.566, 20.806], [5.166, 6.302, 17.339], [8.848, 5.561, 14.412], [6.74, 1.221, 14.769], [4.6, 5.924, 15.547], [0.215, 2.449, 19.253], [3.669, 4.379, 18.932]]}, "structure_after_r2SCAN": {"cell_angstrom": [10.5, 10.5, 30.0], "elements": "O Si O O O O Si O O O Si O O O Si O O Si O Si O Si O O O Si O Si Si O Si Si O O O O Si O O O O O Si O O O O O Si Si Si Si O O O O O O O O Si O O Si Si Si O O Si O Si O Hf O O O Hf Hf Hf O O O Hf Hf O O O Hf Hf O O Hf O O O O Hf O O Hf Hf Hf O O O O O O Hf O Hf O O O O O Hf O Hf Hf O Hf O Hf O O O O O O Hf O Hf O O O O O Hf Hf O O O O B O O Sc B O O B O O O Sc O O O O O O Sc O B B O O O B Sc Sc Sc O", "tags": "101011110110010110111010100010111101110000100001001010100100000101101100222222211122122112121111122112221122211121212121212121212211221212111211111111111111111111111111111111", "positions_angstrom": [[8.374, 2.853, 13.416], [9.276, 6.598, 8.92], [1.368, 10.09, 10.332], [2.996, 5.014, 5.203], [7.9, 1.712, 11.272], [8.256, 8.249, 12.475], [9.607, 3.254, 14.454], [9.499, 10.146, 11.176], [1.563, 6.036, 6.934], [8.904, 6.446, 10.472], [0.423, 0.386, 11.382], [9.256, 2.443, 7.487], [2.486, 1.594, 8.927], [7.802, 10.403, 13.432], [8.118, 1.306, 7.376], [6.924, 9.992, 10.855], [2.692, 4.684, 13.449], [5.619, 5.34, 8.474], [3.384, 0.69, 11.37], [2.749, 0.314, 9.922], [9.3, 3.801, 10.842], [3.418, 9.474, 7.457], [0.792, 0.342, 12.922], [8.483, 7.932, 8.401], [5.347, 1.546, 13.105], [4.455, 5.193, 5.906], [5.246, 6.572, 5.543], [1.819, 4.564, 6.27], [4.506, 1.785, 11.783], [4.248, 5.209, 7.563], [2.098, 4.558, 17.346], [0.342, 3.449, 10.403], [0.334, 3.576, 13.44], [0.688, 6.221, 13.454], [0.328, 7.123, 8.866], [6.579, 6.67, 11.606], [8.139, 9.846, 11.949], [1.221, 4.554, 11.237], [0.644, 3.569, 8.774], [4.739, 2.2, 7.62], [10.146, 8.079, 6.492], [4.772, 8.794, 6.881], [8.165, 6.74, 11.853], [6.522, 4.073, 7.955], [7.016, 1.912, 6.342], [3.622, 9.763, 9.059], [6.17, 6.789, 8.001], [5.427, 1.752, 10.436], [5.922, 2.996, 6.864], [5.887, 7.631, 6.628], [6.838, 1.024, 10.275], [8.675, 8.676, 6.976], [8.254, 9.186, 16.085], [8.685, 10.321, 7.025], [0.504, 1.929, 10.876], [0.257, 4.085, 6.167], [2.465, 3.141, 6.791], [8.628, 5.624, 12.931], [2.119, 8.528, 7.31], [7.323, 1.287, 8.791], [10.026, 3.853, 7.62], [3.101, 0.407, 6.724], [5.366, 3.873, 5.604], [5.825, 5.271, 11.457], [0.922, 7.451, 7.373], [8.168, 3.19, 11.82], [6.812, 4.03, 11.634], [9.201, 5.213, 8.021], [1.166, 4.805, 12.855], [5.176, 5.233, 9.996], [3.167, 1.871, 7.472], [7.318, 8.254, 6.138], [9.132, 2.96, 22.866], [7.778, 9.964, 24.326], [2.527, 6.46, 24.336], [7.777, 6.46, 24.328], [9.145, 6.459, 22.859], [6.476, 4.708, 23.965], [9.145, 9.962, 22.858], [0.934, 6.357, 20.599], [-0.113, 10.01, 16.805], [2.102, 5.64, 16.176], [1.23, 8.21, 23.966], [6.482, 8.211, 23.958], [6.648, 10.291, 19.667], [7.719, 1.224, 22.376], [5.328, 2.962, 24.394], [7.169, 8.615, 14.513], [4.624, 6.539, 18.802], [2.469, 4.703, 22.385], [2.565, 10.787, 15.315], [1.223, 1.212, 23.973], [4.983, 4.355, 15.276], [4.206, 9.968, 17.184], [3.593, 3.076, 20.772], [8.419, 6.42, 20.6], [4.795, 9.737, 19.062], [0.075, 2.96, 24.396], [4.998, 4.708, 22.581], [0.94, 7.098, 15.207], [7.828, 1.237, 20.287], [3.893, 6.461, 22.864], [-0.251, 4.708, 22.583], [5.337, 6.466, 24.386], [0.782, 8.176, 18.663], [5.853, 5.133, 19.641], [2.482, 8.213, 22.382], [4.997, 1.214, 22.582], [3.881, 2.962, 22.873], [6.495, 2.724, 20.234], [2.419, 1.272, 20.251], [-0.276, 7.007, 16.878], [5.338, 9.959, 24.388], [5.926, 3.659, 17.394], [5.008, 8.212, 22.57], [9.015, 3.051, 20.674], [6.476, 1.213, 23.965], [1.104, 2.884, 20.358], [3.892, 9.962, 22.866], [2.001, 8.021, 20.353], [2.519, 2.963, 24.354], [-0.065, 10.136, 18.85], [7.72, 4.702, 22.377], [2.019, 4.756, 20.349], [0.086, 6.464, 24.39], [8.999, 9.931, 20.716], [2.526, 9.964, 24.338], [0.824, 4.553, 18.367], [-0.251, 1.215, 22.582], [2.468, 1.224, 22.387], [3.19, 1.29, 16.888], [4.839, 2.079, 16.007], [1.224, 4.708, 23.972], [7.769, 2.962, 24.345], [2.712, 7.838, 14.979], [-0.24, 8.211, 22.573], [10.136, 2.045, 15.348], [7.732, 8.213, 22.372], [7.781, 8.301, 20.151], [7.659, 4.573, 20.165], [5.328, 7.789, 14.449], [0.085, 9.958, 24.389], [9.137, 1.19, 18.774], [3.421, 8.192, 18.958], [5.222, 3.4, 16.143], [5.981, 7.954, 19.358], [2.395, 3.101, 16.789], [0.64, 0.38, 14.812], [3.735, 4.321, 12.661], [9.16, 4.714, 15.078], [3.506, 6.363, 20.721], [-0.339, 7.664, 18.019], [5.938, 10.146, 15.154], [3.757, 3.225, 11.883], [1.365, 1.113, 18.412], [4.904, 3.285, 19.27], [7.905, 6.744, 14.872], [7.56, 2.626, 16.1], [4.019, 1.39, 18.858], [-0.192, 8.837, 14.84], [4.719, 5.275, 12.632], [3.786, 10.11, 20.758], [4.112, 9.291, 15.269], [9.01, 8.265, 18.584], [7.329, 3.352, 17.196], [9.58, 9.255, 15.973], [8.192, 3.811, 18.217], [1.239, 10.013, 20.426], [4.728, 6.678, 16.914], [8.534, 5.708, 14.339], [6.611, 1.382, 14.601], [4.209, 6.21, 15.096], [-0.251, 2.879, 18.836], [3.274, 4.811, 18.558]]}, "run_times": ["melt and quench of 2 cells with the learned potential PET-MAD, 64 runs (174 atoms): 3,039 to 5,379 s each on 4 vCPUs (AMD EPYC).", "r²SCAN relaxation, 127 runs (174 atoms): 98 to 826 s each on 16 vCPUs (AMD EPYC, Intel Xeon).", "HSE06 single point, 4 runs (174 atoms): 584 to 919 s each on 16 vCPUs (AMD EPYC, Intel Xeon)."]}